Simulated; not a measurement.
{"formula": "SnV2O6", "space_group": "C2/m", "property": "band gap", "method": {"name": "HSE06, without phonons or spin–orbit coupling", "program": "dft", "known_error": "In our tests on seven magnetic oxides of Ti or V, HSE06's gap was 0.9 to 2.2 eV wider than the measured one."}, "notes": ["The least direct gap is taken within one spin.", "HSE06's band edges were sought on its k-mesh, at points where the ground state's bands lie at or near their edges, and where its own levels pointed to a narrower gap. So a place that symmetry doesn't fix is usually taken from those bands, and is only rough.", "HSE06 can hold up moments and open a false gap in a compound that is really a metal, as many with one d electron or a mixed valence are.", "HSE06 with spin–orbit coupling isn't set up here for magnets.", "Spin–orbit coupling, which is left out, may change this gap.", "Coordinates of k are in the reciprocal axes of the conventional cell.", "The remaining notes are on the crystal's structure and ground state.", "Without a U, r²SCAN can turn an insulating oxide or halide with moments into a metal.", "r²SCAN can give a metal moments that are too large, or that the real one lacks, and can choose the wrong order."], "caution": "Some of these results are doubtful; see the notes after them.", "structure": {"cell": {"a": 9.637, "b": 3.471, "c": 6.721, "beta": 116.88}, "sites": [["Sn", "2a", 0, 0, 0], ["V", "4i", 0.1663, 0, 0.6128], ["O", "4i", 0.0211, 0, 0.7076], ["O", "4i", 0.3024, 0, 0.4269], ["O", "4i", 0.3529, 0, 0.8893]], "relaxed_in": "r²SCAN", "starting_structure": "a calculated one from the Alexandria database"}, "values": {"band_gap_eV": 1.6, "gap_type": "indirect", "valence_top_at": "near k = (0.5, 0.3, −0.17)", "conduction_bottom_at": "Γ", "least_direct_gap_eV": 1.71, "least_direct_gap_at": "Γ", "band_gap_with_spin_orbit_eV": null, "sizes_of_the_largest_moments_within_atomic_spheres_μB": {"V": 0.75}}, "ground_state": {"method": "r²SCAN", "program": "dft", "energy_above_hull_meV_per_atom": 88, "band_gap_eV": 0.0, "band_gap_with_spin_orbit_eV": 0.0, "magnetic_order": "ferromagnetic", "kind_of_order_is_decided_in_this_method": false}, "notes_on_the_results": {"notes": ["Both edges belong to the majority spin.", "HSE06's state is the lower of two that were found with the d or f orbitals filled differently, by 55 meV per atom.", "The structure was relaxed as a metal's, since r²SCAN leaves it no gap.", "The remaining notes are on the crystal's structure and ground state.", "The magnetic order is undecided, since the lowest states are too close to rank with confidence."]}, "run_times": {"this_property": ["HSE06 single point with band energies, 3 runs (9 atoms, 180 k-points, bands at 7 k-points, spin-polarised): 9.9 to 15 min each on 16 vCPUs (AMD EPYC), summing to 36 min.", "PBEsol+U single point (9 atoms, 30 k-points, spin-polarised): 6 s on 4 vCPUs (AMD EPYC).", "PBEsol+U search for the lowest filling of the orbitals (9 atoms, 30 k-points, spin-polarised, light settings): 1.9 min on 4 vCPUs (AMD EPYC).", "PBEsol+U single point (9 atoms, 30 k-points, spin-polarised): 11 s on 4 vCPUs (AMD EPYC).", "Together these used 9.8 vCPU-hours."]}}